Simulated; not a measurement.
{"formula": "CaFeSiO4·H2O", "space_group": "Cc", "property": "magnetic ground state among collinear orders", "method": {"name": "r²SCAN+U (U = 2.5 eV on Fe)", "program": "dft", "known_error": "On oxides and halides with a U in our tests, it told rightly whether a magnet has a net moment or is an antiferromagnet in 158 of 184, missed measured ordered moments by 0.3 μB on average, and gave an order to 10 of 11 that really have none. Its competing phases and elements may have used any of our builds. Put on one zero, their energies agreed within 0.13 meV per atom in nine of ten, but about one magnetic run in fifty ended in another state."}, "notes": ["The moments are spins alone, and a site's is that within a sphere whose radius is about 0.4 of its atom's shortest bond.", "A label such as O4 counts that element's sites, in the structure's order.", "In our tests on oxides, the gap in r²SCAN with a U missed measured ones by 0.5 eV on average, and was about as often too wide as too narrow."], "caution": "Some of these results are doubtful; see the notes after them.", "values": {"magnetic_order": "antiferromagnetic", "kind_of_order_is_decided_in_this_method": true, "net_moment_μB_per_formula_unit": 0.0, "site_moments_μB": {"Fe": [3.34, -3.34], "O4": [0.04, -0.04], "O5": [0.04, -0.04]}, "list_of_orders": [{"order": "spins opposed in all of the Fe–Fe pairs at 3.26 Å, none at 4.13 Å and half at 8.51 Å", "energy_meV_per_magnetic_atom": -11.0}, {"order": "spins opposed in all of the Fe–Fe pairs at 3.26 Å, all at 4.13 Å and all at 8.51 Å", "energy_meV_per_magnetic_atom": -10.8}, {"order": "the ground state's order (spins opposed in all of the Fe–Fe pairs at 3.26 Å, all at 4.13 Å and none at 8.51 Å)", "energy_meV_per_magnetic_atom": -10.8}, {"order": "spins opposed in half of the Fe–Fe pairs at 3.26 Å, half at 4.13 Å and all at 8.51 Å", "energy_meV_per_magnetic_atom": -6.1}, {"order": "parallel spins", "energy_meV_per_magnetic_atom": 0}]}, "structure": {"cell": {"a": 5.096, "b": 16.234, "c": 5.416, "beta": 103.36}, "sites": [["Ca", "4a", 0, 0.0716, 0], ["Fe", "4a", 0.1519, 0.2495, 0.353], ["H", "4a", 0.2987, 0.081, 0.5786], ["H", "4a", 0.4731, 0.0125, 0.7531], ["Si", "4a", 0.1671, 0.3659, 0.8769], ["O", "4a", 0.2556, 0.4574, 0.8085], ["O", "4a", 0.2941, 0.3019, 0.6952], ["O", "4a", 0.2936, 0.0413, 0.7154], ["O", "4a", 0.2919, 0.3414, 0.172], ["O", "4a", 0.3386, 0.1416, 0.3114]], "relaxed_in": "r²SCAN+U (U = 2.5 eV on Fe)", "starting_structure": "a calculated one from the Open Quantum Materials Database"}, "ground_state": {"method": "r²SCAN+U", "program": "dft", "energy_above_hull_meV_per_atom": 3}, "notes_on_the_results": {"notes": ["By their coarse meshes of k-points, the list's energies can be several meV off.", "The lowest calculated mixture of competing phases rests on the fitted energy of Fe, with which that metal's compounds are usually off by 0.1 eV for each of its atoms, and seldom by over 0.3. Alloys and other metal-rich compounds of Fe are left out in r²SCAN+U, and one of them might lower the mixture.", "Spins are opposed in all of the Fe–Fe pairs at 3.26 Å and in all at 4.12 Å. The spins form alternating (001) layers, 2.6 Å apart.", "This is the lowest state found from ten collinear starts. The list's distances and energies, per Fe, are from rougher runs with fewer k-points, on the structure relaxed from parallel spins. With the two compared states relaxed and with the full k-points, this state lies 11.5 meV per Fe below parallel spins. The order that is lowest in the list has no final run to set against this one, so the pattern of the opposed spins is in doubt. The list leaves out further states, from −6.1 up.", "The electrons with a U may settle in several states, and this is the lowest that a search found in this cell."]}}